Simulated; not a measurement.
{"material": "SnSe₂ on ZrSe₂, parallel", "series": ["One layer on ZrSe₂, parallel, on a common lattice: the upper layer changes", "SnSe₂ on one layer, parallel, on a common lattice: the lower layer changes"], "method": "Plane-wave PAW DFT in VASP, with static nuclei and a dipole correction, for a free-standing stack. It's relaxed in r²SCAN+rVV10 at 380 eV and 12×12 k-points, and again in each of rev-vdW-DF2, optB86b-vdW and LDA, on that method's own lattice. The layers are strained to one lattice, at which their tensions cancel, so there is no moiré. HSE06-D3(BJ) gives single points on the r²SCAN+rVV10 structures, at 350 eV and 9×9 k-points. Levels are generalised Kohn–Sham ones, on the mesh and the lines of symmetry, or for HSE06 on its mesh and at the main method's edges and valleys. Spin–orbit coupling is left out unless it's named, and starts with spin were tried in r²SCAN+rVV10. Each layer's type of structure is assumed, and it may never have been made in that form. The whole upper layer is shifted along the cell's long diagonal, and at each shift only its mean place in the plane is held. Each stacking keeps its symmetry, which in the hollows is threefold. Barriers and stresses are read from a Fourier series through those energies and slopes. Real bilayers switch by moving their walls, so the barrier gives no coercive field. The FFT grids are set by hand, so that compared runs share them, and VASP warns wherever one is under its accurate size.", "definitions": "In the eclipsed stacking the facing anions lie over each other, and the hollow ones are a third and two thirds of the cell's long diagonal from it. A stacking's letters are its planes' sites from the bottom, with capitals for the anions and a space between layers. Two layers are parallel if the sites run the same way from the first plane of each to its second. The binding energy is against the layers alone on the same lattice, per area of one interface, and a spacing is between the facing planes of atoms. The potential's step is the electrostatic potential in the vacuum above less that below, and so is positive where the dipole points up. An electron's vacuum level is that much higher below than above. The polarisation is the dipole per area, which is ε₀ times the step. The moved electrons are those that cross the middle of a gap as the layers are put together.", "known_errors": ["Against measurements, r²SCAN+rVV10's mean absolute error, as a share of their mean, is 16% for the steps of BN's and four dichalcogenides' parallel stacks of 2 to 6 layers (chiefly Wang et al., arXiv:2108.07659, and Cao et al., arXiv:2407.20303; 14 values, mostly too low; 18% in changes between like cases, with 13 of 16 the right way; mark met); 2.8% for a BN bilayer's steps up to 1.7 GPa (arXiv:2609.30491; 5 values, mostly too high; 13% in changes between like cases, with 10 of 10 the right way; mark met); 6% for the splittings at K between the layers of WSe₂ (2 values; 36% in changes between like cases, with 1 of 1 the right way; mark met); 7% for bilayers' shear modes (10 values, mostly too low; 29% in changes between like cases, with 4 of 4 the right way; mark met); 6% for their breathing modes (7 values, mostly too low; 48% in changes between like cases, with 5 of 5 the right way; mark met); 51% for a shear wall's width in WS₂ (Weston et al., arXiv:1911.12664, who don't define it; 1 value, too high; mark missed); 0.3% for hexagonal layers' lattice constants, against their bulk crystals' (11 values, mostly too high; 2.2% in changes between like cases, with 53 of 53 the right way; mark met); 1.6% for the distances between layers' middles, against their bulk crystals' (13 values, mostly too high; 3.4% in changes between like cases, with 67 of 67 the right way; mark met). The marks are our own, and were set beforehand.", "Barriers and binding energies weren't checked against measurements. In an early sample of these bilayers, the bridge's energy differs from the RPA's by 6% (40 cases, and 30% at worst) in r²SCAN+rVV10, and by 77% (40 cases, mostly above, and 124% at worst) in HSE06-D3(BJ). Neither the RPA nor HSE06-D3(BJ) has its own spacings, on which that energy depends steeply.", "The LDA has no long-range dispersion. Its binding energies in an early sample of bilayers differ from r²SCAN+rVV10's by 34% (144 cases, mostly below, and 50% at worst).", "In an early sample, Quantum ESPRESSO differs from VASP by 7% (47 cases, mostly below, and at worst −9.9 against +1.9 mV) in the step, and 11% (56 cases, mostly below, and 18% at worst) in the bridge's energy. Each such percentage is the sum of the differences' sizes over the sum of the values'. A later case can differ by more than the sample's worst.", "A Janus layer's own step differs between the codes through Quantum ESPRESSO's potentials, which were made for PBE. In one MoSSe layer its step is 11% under VASP's with PseudoDojo's and 5% over with SG15's, while harder potentials move VASP's by under 2%.", "Band edges and gaps weren't checked against measurements. These methods' gaps, HSE06's included, are usually under a free layer's quasiparticle gap."], "layers_from_the_bottom": [{"layer": "ZrSe₂", "structure": "octahedral (T)", "r²SCAN+rVV10": {"own_lattice_constant_A": 3.791, "strain_percent": 0.32, "size_of_its_own_step_V": 0.0}}, {"layer": "SnSe₂", "structure": "octahedral (T)", "r²SCAN+rVV10": {"own_lattice_constant_A": 3.816, "strain_percent": -0.32, "size_of_its_own_step_V": 0.0}}], "symmetry": "The two hollow stackings aren't related by symmetry, so they can differ in energy, and their dipoles needn't be opposite.", "lattice_constant_A": {"r²SCAN+rVV10": 3.804, "rev-vdW-DF2": 3.803, "optB86b-vdW": 3.796, "LDA": 3.74}, "binding_energy_in_the_lower_hollow_meV_per_A2": {"r²SCAN+rVV10": 17.03, "LDA": 14.05}, "stackings": {"first hollow": {"sites": "AbC AbC", "spacing_A": {"r²SCAN+rVV10": 3.096, "rev-vdW-DF2": 2.968, "optB86b-vdW": 2.976, "LDA": 2.804}, "potential's_step_mV": {"r²SCAN+rVV10": -11.6, "rev-vdW-DF2": -45.3, "optB86b-vdW": -36.2, "LDA": -42.2, "HSE06-D3(BJ)": -18.2}, "upward_force_left_on_the_upper_layer_eV_per_A_per_cell": {"HSE06-D3(BJ)": -0.126}, "electrons_moved_up_1e12_per_cm2": {"r²SCAN+rVV10": [0.92]}, "shear_mode_of_rigid_layers_per_cm": {"r²SCAN+rVV10": 15.8, "optB86b-vdW": 16.4, "LDA": 18.0}, "breathing_mode_of_rigid_layers_per_cm": {"r²SCAN+rVV10": 29.1, "rev-vdW-DF2": 30.7, "optB86b-vdW": 30.5, "LDA": 34.4}, "gap_eV": {"r²SCAN+rVV10": 0.743, "LDA": 0.231, "HSE06": 1.101}, "valence_and_conduction_edges_against_the_vacuum_above_eV": {"r²SCAN+rVV10": [-6.049, -5.306], "LDA": [-5.804, -5.573], "HSE06": [-6.249, -5.148]}, "their_places": {"r²SCAN+rVV10": ["Γ, with 98% and 2% on the layers from the bottom", "M, with 50% and 50% on the layers from the bottom"], "rev-vdW-DF2 with spin–orbit coupling": ["Γ, with 96% and 4% on the layers from the bottom", "M, with 58% and 42% on the layers from the bottom"], "HSE06": ["Γ, with 98% and 2% on the layers from the bottom", "M, with 50% and 50% on the layers from the bottom"]}}, "second hollow": {"sites": "AbC BcA", "energy_over_the_first_hollow_meV_per_cell": {"r²SCAN+rVV10": 16.49, "LDA": 32.65, "HSE06-D3(BJ)": 29.23}, "spacing_A": {"r²SCAN+rVV10": 3.198, "rev-vdW-DF2": 3.088, "optB86b-vdW": 3.095, "LDA": 2.943}, "potential's_step_mV": {"r²SCAN+rVV10": -63.3, "rev-vdW-DF2": -99.9, "optB86b-vdW": -92.3, "LDA": -118.0, "HSE06-D3(BJ)": -61.9}, "upward_force_left_on_the_upper_layer_eV_per_A_per_cell": {"HSE06-D3(BJ)": -0.115}, "electrons_moved_up_1e12_per_cm2": {"r²SCAN+rVV10": [1.93]}, "shear_mode_of_rigid_layers_per_cm": {"r²SCAN+rVV10": 11.9, "optB86b-vdW": 11.5, "LDA": 11.2}, "breathing_mode_of_rigid_layers_per_cm": {"r²SCAN+rVV10": 28.3, "rev-vdW-DF2": 29.1, "optB86b-vdW": 28.9, "LDA": 31.2}, "gap_eV": {"r²SCAN+rVV10": 0.733, "LDA": 0.218, "HSE06": 1.091}, "valence_and_conduction_edges_against_the_vacuum_above_eV": {"r²SCAN+rVV10": [-6.082, -5.349], "LDA": [-5.843, -5.625], "HSE06": [-6.275, -5.184]}, "their_places": {"r²SCAN+rVV10": ["Γ, with 98% and 2% on the layers from the bottom", "M, with 49% and 51% on the layers from the bottom"], "rev-vdW-DF2 with spin–orbit coupling": ["Γ, with 96% and 4% on the layers from the bottom", "M, with 52% and 48% on the layers from the bottom"], "HSE06": ["Γ, with 98% and 2% on the layers from the bottom", "M, with 48% and 52% on the layers from the bottom"]}}, "bridge": {"sites": "midway between the hollows", "energy_over_the_first_hollow_meV_per_cell": {"r²SCAN+rVV10": 22.99, "LDA": 31.76, "HSE06-D3(BJ)": 38.41}, "spacing_A": {"r²SCAN+rVV10": 3.243, "LDA": 2.965}, "potential's_step_mV": {"r²SCAN+rVV10": -1.3, "LDA": -10.3, "HSE06-D3(BJ)": -9.5}, "upward_force_left_on_the_upper_layer_eV_per_A_per_cell": {"HSE06-D3(BJ)": -0.114}}, "eclipsed": {"sites": "AbC CaB", "energy_over_the_first_hollow_meV_per_cell": {"r²SCAN+rVV10": 83.27, "LDA": 91.37, "HSE06-D3(BJ)": 138.76}, "spacing_A": {"r²SCAN+rVV10": 3.756, "rev-vdW-DF2": 3.63, "optB86b-vdW": 3.632, "LDA": 3.51}, "potential's_step_mV": {"r²SCAN+rVV10": 108.9, "rev-vdW-DF2": 126.6, "optB86b-vdW": 128.2, "LDA": 183.5, "HSE06-D3(BJ)": 84.0}, "upward_force_left_on_the_upper_layer_eV_per_A_per_cell": {"HSE06-D3(BJ)": -0.094}}}, "sliding_between_the_hollows": {"change_in_the_step_from_the_first_to_the_second_mV": {"r²SCAN+rVV10": -51.7, "rev-vdW-DF2": -54.6, "optB86b-vdW": -56.1, "LDA": -75.8, "HSE06-D3(BJ)": -43.7}, "half_the_change_in_polarisation_pC_per_m": {"r²SCAN+rVV10": 0.229, "rev-vdW-DF2": 0.242, "optB86b-vdW": 0.248, "LDA": 0.336, "HSE06-D3(BJ)": 0.193}, "methods_agree_on_that_change's_sign": "yes", "methods_agree_on_the_lower_hollow": "yes", "barrier_from_the_lower_hollow_meV_per_cell": {"r²SCAN+rVV10": 24.07, "LDA": 36.35}, "barrier_from_the_lower_hollow_meV_per_A2": {"r²SCAN+rVV10": 1.921, "LDA": 3.0}, "barrier_from_the_higher_hollow_meV_per_cell": {"r²SCAN+rVV10": 7.58, "LDA": 3.7}, "largest_shear_stress_out_of_the_lower_hollow_MPa": {"r²SCAN+rVV10": 377.0, "LDA": 526.0}}, "r²SCAN+rVV10_along_the_long_diagonal": {"shift_from_the_eclipsed_stacking_A": [0.0, 1.098, 2.196, 2.745, 3.294, 3.843, 4.392, 5.49], "energy_meV_per_cell": [83.27, 53.03, 0.0, 11.19, 22.99, 22.0, 16.49, 55.92], "spacing_A": [3.756, 3.479, 3.096, 3.166, 3.243, 3.237, 3.198, 3.504], "potential's_step_mV": [108.9, 70.9, -11.6, 1.9, -1.3, -34.2, -63.3, 58.9]}, "r²SCAN+rVV10_structure_in_the_first_hollow": {"cell_A": [[3.294, -1.9018, 0.0], [3.294, 1.9018, 0.0], [0.0, 0.0, 24.0]], "fractional_positions": {"Se": "0.0000 0.0000 0.3043; 0.6667 0.6667 0.4346; 0.0000 0.0000 0.5636; 0.6667 0.6667 0.6957", "Zr": "0.3333 0.3333 0.3694", "Sn": "0.3333 0.3333 0.6297"}}, "run_times": ["r²SCAN+rVV10 relaxation in VASP, 15 runs (3 to 6 atoms): 49 to 735 s each on 8 vCPUs (AMD EPYC, Intel Xeon).", "r²SCAN+rVV10 relaxation in VASP, 6 runs (6 atoms): 358 to 593 s each on 16 vCPUs (AMD EPYC).", "r²SCAN+rVV10 single point and bands in VASP, 2 runs (6 atoms): 251 to 255 s each on 16 vCPUs (AMD EPYC).", "r²SCAN+rVV10 single points in VASP, 2 runs (6 atoms): 541 to 657 s each on 8 vCPUs (AMD EPYC, Intel Xeon).", "rev-vdW-DF2 relaxation in VASP, 18 runs (3 to 6 atoms): 31 to 1,060 s each on 8 vCPUs (AMD EPYC, Intel Xeon).", "rev-vdW-DF2 single point and bands in VASP, 2 runs (6 atoms): 98 to 150 s each on 8 vCPUs (Intel Xeon).", "rev-vdW-DF2 single point and bands with spin–orbit coupling in VASP, 2 runs (6 atoms): 315 to 316 s each on 16 vCPUs (AMD EPYC).", "rev-vdW-DF2 single points in VASP, 2 runs (6 atoms): 278 to 302 s each on 8 vCPUs (AMD EPYC).", "optB86b-vdW relaxation in VASP, 18 runs (3 to 6 atoms): 40 to 769 s each on 8 vCPUs (AMD EPYC, Intel Xeon).", "optB86b-vdW single point and bands in VASP, 2 runs (6 atoms): 128 to 241 s each on 8 vCPUs (AMD EPYC).", "optB86b-vdW single points in VASP, 2 runs (6 atoms): 182 to 381 s each on 8 vCPUs (AMD EPYC).", "LDA relaxation in VASP, 18 runs (3 to 6 atoms): 15 to 731 s each on 8 vCPUs (AMD EPYC, Intel Xeon).", "LDA single point and bands in VASP, 2 runs (6 atoms): 176 to 220 s each on 8 vCPUs (AMD EPYC).", "LDA single points in VASP, 2 runs (6 atoms): 249 to 284 s each on 8 vCPUs (AMD EPYC).", "HSE06-D3(BJ) single point in VASP, 4 runs (6 atoms): 620 to 2,378 s each on 32 vCPUs (AMD EPYC, Intel Xeon).", "r²SCAN+rVV10 single points with spin in VASP, 2 runs (6 atoms): 252 to 342 s each on 8 vCPUs (AMD EPYC, Intel Xeon).", "r²SCAN+rVV10 single points of the layers, together and alone, in VASP, 2 runs (6 atoms): 281 to 318 s each on 8 vCPUs (AMD EPYC)."]}